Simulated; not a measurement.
{"formula": "LaCo2Ge", "space_group": "P6_3/mmc", "property": "plasma frequency and Fermi velocity", "method": {"name": "r²SCAN", "program": "The DFT code and BoltzTraP2 26.3.1", "known_error": "In our tests on 28 metals, its plasma frequencies missed the measured ones by 13% in the median and were mostly too high, most of all in the magnets Fe and FeSn, at 1.7 and 2.6 times the measured."}, "notes": ["BoltzTraP2 interpolated the bands from 672 irreducible k-points. The sums over the Fermi surface are at 300 K, without spin–orbit coupling. The plasma frequency is Drude's, unscreened. All electrons are taken to have one mean free path λ, which isn't calculated. Correlations that make electrons heavier are left out.", "These are the figures of the magnetic order that is given, and can change much with that order.", "The remaining notes are on the crystal's structure and ground state.", "r²SCAN puts the magnetic metals Cr, Fe and Co too low in energy beside many of their compounds, so one that has been made can seem unstable, most of all where that element is among its competing phases.", "r²SCAN can give a metal moments that are too large, or that the real one lacks, and can choose the wrong order."], "values": {"plasma_frequency_eV": 3.99, "rms_fermi_velocity_1e5_m_per_s": 3.68, "resistivity_times_mean_free_path_1e-16_ohm_m2": 13.6, "lowest_plasma_frequency_eV": 3.63, "highest_plasma_frequency_eV": 4.17, "resistivity_times_mean_free_path_along_best_axis_1e-16_ohm_m2": 12.6, "resistivity_times_mean_free_path_along_worst_axis_1e-16_ohm_m2": 14.2, "spin_polarisation_of_current_percent": 23}, "structure": {"cell": {"a": 4.158, "c": 10.257}, "sites": [["La", "2c", "1/3", "2/3", 0.25], ["Co", "4f", "1/3", "2/3", 0.5206], ["Ge", "2a", 0, 0, 0]], "relaxed_in": "r²SCAN", "starting_structure": "a calculated one from the Alexandria database"}, "ground_state": {"method": "r²SCAN", "program": "dft", "energy_above_hull_meV_per_atom": 193, "magnetic_order": "ferromagnetic"}, "notes_on_the_results": {"notes": ["The plasma frequency is 4.17 eV in the ab plane and 3.63 along c, with a root mean square of 3.99.", "The resistivity times λ is 14.2 × 10⁻¹⁶ Ω m² in the ab plane and 12.6 along c, with a harmonic mean of 13.6.", "The mean plasma frequency is 3.13 eV for the majority spin and 2.48 eV for the minority spin, which add in squares. In these sums the two spins have 0.20 and 0.67 states per eV and atom, with root-mean-square velocities of 6.03 and 2.60 × 10⁵ m/s. With one relaxation time, the current's spin polarisation is 23%, in favour of the majority spin."]}, "run_times": {"this_property": ["r²SCAN single point with band energies, 7 runs (8 atoms, 720 k-points, spin-polarised): from 10 s (bands at 48 k-points) to 38 s (bands at 672 k-points) on 16 vCPUs, summing to 2.8 min.", "BoltzTraP2, band interpolation and Boltzmann transport, 4 runs (8 atoms, 14 bands): from 12 s (120 irreducible k-points) to 20 s (672 irreducible k-points) on 4 vCPUs (AMD EPYC), summing to 60 s.", "Together these used 49 vCPU-minutes."]}}